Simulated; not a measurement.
{"formula": "ThSi", "space_group": "Pnma", "property": "relaxed structure and ground state", "method": {"name": "HSEsol", "program": "dft", "in_general": "The crystal is relaxed with density functional theory in a plane-wave PAW code, using HSEsol, a hybrid of PBEsol with a quarter of exact exchange at short range, with spin. DFT starts from a learned potential's guess (PET-MAD or PET-OMat) where that lies near the starting structure, and from the starting structure too where the guess goes far. A few collinear magnetic orders are tried wherever a moment survives, and the relaxation keeps the starting symmetry unless such an order lowers it. All this is at 0 K, for perfectly ordered crystals, without zero-point energy, spin–orbit coupling, a Hubbard U or long-range dispersion forces. Here r²SCAN relaxes each crystal first and searches its magnetic orders. HSEsol then relaxes it again on a coarser k-mesh, and its energy is corrected to the usual mesh by the change that r²SCAN shows between the two. In HSE06, where we tested it, that leaves an error of about 2 meV per atom in an insulator, and up to 20 in a metal. Where both functionals give a crystal no moments and a gap of over 0.15 eV, and r²SCAN shows that the coarser mesh displaces its structure, that is corrected in the same way.", "caveats": ["HSEsol keeps HSE06's screening length, which HSE06's authors chose partly by its agreement with 13 solids' measured band gaps."]}, "notes": ["Thorium has no stable isotope, so this crystal is radioactive.", "HSEsol began from r²SCAN's result, and ran on a coarser k-mesh. Its energy is corrected to the usual mesh by the change that r²SCAN shows between the two, which in a metal leaves it uncertain by 5 to 20 meV per atom."], "structure": {"cell": {"a": 7.872, "b": 4.114, "c": 5.874}, "sites": [["Th", "4c", 0.1789, 0.25, 0.1231], ["Si", "4c", 0.0395, 0.25, 0.6287]], "relaxed_in": "HSEsol", "starting_structure": "a measured one from the Crystallography Open Database", "before_relaxation": {"space_group": "Pnma", "cell": {"a": 7.88, "b": 4.15, "c": 5.89}, "sites": [["Th", "4c", 0.18, 0.25, 0.13], ["Si", "4c", 0.03, 0.25, 0.61]]}}, "values": {"volume_Å3_per_atom": 23.78, "density_g_per_cm3": 9.08, "formation_energy_eV_per_atom": -0.827, "band_gap_eV": 0.0, "magnetic_order": "none"}, "measured": ["Measured at an unlisted temperature: a = 7.880 Å, b = 4.150 Å and c = 5.890 Å (Jacobson et al., Journal of the American Chemical Society 78, 4850, 1956; COD 4124657). The relaxed volume is 1.2% smaller. In the measured cell, the relaxed fractional coordinates put every atom within 0.14 Å of its measured place. One Si atom's 2 nearest Si in the measured crystal lie at a mean of 2.49 Å, and in the relaxed one the same atoms lie at a mean of 2.63 Å. Either the calculation or the measurement may be at fault, since published coordinates are often much less sure than the cell."], "notes_on_the_results": {"notes": ["Relaxed ThSi: space group Pnma, 8 atoms in the primitive cell, 23.78 Å³ per atom, 9.08 g/cm³", "Neighbours: Th has 7 Si at 3.02 to 3.20 Å and 6 Th (4 at 3.76 and 2 at 3.78 Å). Si has 2 Si at 2.63 Å (103° apart) and 7 Th at 3.02 to 3.20 Å.", "Formation energy: −0.827 eV per atom, from fcc Th (space group Fm-3m) and Si (space group Fd-3m).", "Magnetism: no moments. No lower state with moments came from a search in r²SCAN.", "r²SCAN had relaxed the crystal to 24.39 Å³ per atom.", "Band gap (HSEsol): none, so it is a metal."]}, "run_times": {"this_calculation": ["r²SCAN single point, 12 runs (8 atoms): from 9 s (180 k-points, light settings) to 28 s (180 k-points, spin-polarised, light settings) on 4 vCPUs, summing to 3.4 min.", "r²SCAN single point, 2 runs (16 atoms, 90 k-points, spin-polarised, light settings): 8 to 12 s each on 16 vCPUs (AMD EPYC).", "r²SCAN relaxation (8 atoms, 210 k-points, 6 steps): 8 s on 16 vCPUs (AMD EPYC).", "HSEsol relaxation (8 atoms, 90 k-points, 6 steps): 5.7 min on 16 vCPUs (AMD EPYC).", "Together these used 1.9 vCPU-hours."]}}